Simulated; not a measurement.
{"formula": "C5H5CuN6O", "space_group": "P2_1/c", "property": "spin–orbit splittings at the band edges", "method": {"name": "r²SCAN with spin–orbit coupling", "program": "dft", "known_error": "In our tests on 11 semiconductors with no atom heavier than tellurium, r²SCAN's split-off energies were typically 5% under the measured ones (in Carrier and Wei, arXiv:cond-mat/0403409), while its gaps are usually too narrow, and its spin splittings have had only one test against measurement (Sakano et al., arXiv:1205.3005)."}, "notes": ["The bands, and so the gap, were made self-consistent with spin–orbit coupling, with no atom moved.", "The crystal has an inversion, which with time reversal keeps every level twofold, so no band's spins are split.", "Coordinates of k are in the reciprocal axes of the conventional cell.", "The remaining notes are on the crystal's structure and ground state.", "r²SCAN makes azides too stable beside N₂. So an azide can seem stable though the real one would release energy by giving off N₂.", "r²SCAN+rVV10 puts Cu's and Ag's filled d levels too high, so such a compound's gap is typically 0.6 to 1.1 eV too narrow, and can close."], "values": {"r²SCAN_gap_without_the_coupling_eV": 0.42, "r²SCAN_gap_with_the_coupling_eV": 0.41, "valence_top_at": "near k = (0.48, 0, −0.52)", "conduction_bottom_at": "zone-boundary point k = (0.5, 0.5, 0)", "valence_spin_splitting_meV": 0, "valence_spin_splitting_coefficient_α_eV_Å": 0, "conduction_spin_splitting_meV": 0, "conduction_spin_splitting_coefficient_α_eV_Å": 0}, "structure": {"cell": {"a": 5.403, "b": 5.385, "c": 24.987, "beta": 98.64}, "sites": [["Cu", "4e", 0.0694, 0.1943, 0.2106], ["C", "4e", 0.0097, 0.7316, 0.6419], ["C", "4e", 0.0965, 0.1063, 0.3982], ["C", "4e", 0.3187, 0.5343, 0.3799], ["C", "4e", 0.3301, 0.5671, 0.5472], ["C", "4e", 0.4245, 0.1313, 0.9194], ["O", "4e", 0.2273, 0.1337, 0.0545], ["N", "4e", 0.0986, 0.0145, 0.849], ["N", "4e", 0.1887, 0.5773, 0.7666], ["N", "4e", 0.2353, 0.7355, 0.5109], ["N", "4e", 0.3137, 0.155, 0.4294], ["N", "4e", 0.3769, 0.1289, 0.7067], ["N", "4e", 0.4079, 0.609, 0.7795], ["H", "4e", -0.0004, 0.5644, 0.9054], ["H", "4e", 0.0663, 0.7021, 0.4872], ["H", "4e", 0.1846, 0.7235, 0.1672], ["H", "4e", 0.3281, 0.6048, 0.0063], ["H", "4e", 0.4118, 0.7077, 0.374]], "relaxed_in": "r²SCAN+rVV10", "starting_structure": "a measured one from the Crystallography Open Database"}, "ground_state": {"method": "r²SCAN+rVV10", "program": "dft", "energy_above_hull_meV_per_atom": 271, "magnetic_order": "none"}, "notes_on_the_results": {"notes": ["Without the coupling, neither edge is a threefold level that lies clear of the other bands, so no split-off energy is given.", "The remaining notes are on the crystal's structure and ground state.", "Its volume ends 8% smaller than in the measured structure from which it began. The calculation leaves out thermal and zero-point expansion."]}, "run_times": {"this_property": ["r²SCAN single point, 2 runs (72 atoms): 8 s (18 k-points) and 19 s (60 k-points) on 16 vCPUs (AMD EPYC).", "r²SCAN single point with band energies, 3 runs (72 atoms, 30 k-points): from 13 s (bands at 10 k-points) to 36 s (bands at 74 k-points) on 16 vCPUs (AMD EPYC), summing to 73 s.", "r²SCAN+SOC single point with band energies (72 atoms, 24 k-points, with a search for the band edges over many further k-points): 64 s on 16 vCPUs (AMD EPYC).", "Together these used 44 vCPU-minutes."]}}